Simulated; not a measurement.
{"formula": "Ba2LaNbO6", "space_group": "C2/m", "property": "core-level binding energy in X-ray photoemission", "of": {"line": "O 1s"}, "method": {"name": "HSE06 without the valence electrons' spin–orbit coupling, with a core electron taken out of one atom in a supercell of 40 atoms, and the valence electrons relaxed (ΔSCF)", "program": "dft", "known_error": "In our tests without moments, this calculation in HSE06 missed 25 measured lines of B to Ti by 0.45 eV on average, mostly on the low side."}, "notes": ["The hole leaves the supercell charged. The DFT code adds 0.53 eV for its periodic images, with the electrons' permittivity of 4.5 that it gives in r²SCAN.", "Counted from the valence band's top, an energy tells as much of that top as of the atom's charge, and a spectrum that is counted from the Fermi level would lie higher.", "The sites of O are numbered as the structure lists them, and a value without a site is the mean over its atoms.", "The energies are the calculation's own, with no measured line to set their scale. In the supercell, the DFT code's search for a lower state of the electrons was off. Satellites, vibrations and surfaces are left out.", "The remaining notes are on the crystal's structure and ground state.", "In a wide-gap oxide of Ti, V, Nb, Ta, Mo or W, the gap in r²SCAN is typically 0 to 15% below the measured edge of absorption, by our tests."], "structure": {"cell": {"a": 10.529, "b": 6.092, "c": 6.171, "beta": 125.13}, "sites": [["Ba", "4i", 0.2478, 0, 0.7407], ["La", "2a", 0, 0, 0], ["Nb", "2d", 0, 0.5, 0.5], ["O", "4i", 0.2738, 0, 0.2012], ["O", "8j", 0.0402, 0.2687, 0.3152]], "relaxed_in": "r²SCAN", "starting_structure": "a measured one from the Crystallography Open Database"}, "values": {"binding_energy_from_the_valence_band_top_eV": 525.96, "binding_energy_from_the_valence_band_top_by_site_eV": {"O1": 525.88, "O2": 526.0}, "counted_from": "the valence band's top"}, "ground_state": {"method": "r²SCAN", "program": "dft", "energy_above_hull_meV_per_atom": 0, "magnetic_order": "none"}, "notes_on_the_results": {"notes": ["The same calculation in plain r²SCAN gives a mean of 527.34 eV. Part of that difference is the core's own, and alike in all of the element's crystals."]}, "run_times": {"this_property": ["HSE06 single point (10 atoms, 36 k-points): 12 s on 16 vCPUs (AMD EPYC).", "r²SCAN DFPT permittivity and Born charges with their ground state (10 atoms, 60 k-points, further k-points of its own for the field's response): 10 s on 16 vCPUs (AMD EPYC).", "pydefect, image-charge correction: 3 s on 4 vCPUs (AMD EPYC).", "HSE06 ΔSCF core-level binding energy from a ground state and a spin-polarised core-hole run, 2 runs (40 atoms, 9 k-points): 14 to 28 min each on 16 vCPUs (AMD EPYC).", "r²SCAN single point (10 atoms, 36 k-points): 9 s on 4 vCPUs (AMD EPYC).", "r²SCAN ΔSCF core-level binding energy from a ground state and a spin-polarised core-hole run, 2 runs (40 atoms, 9 k-points): 37 to 54 s each on 16 vCPUs (AMD EPYC).", "Together these used 12 vCPU-hours."]}}